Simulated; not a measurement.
{"formula": "Ag5ScF8", "space_group": "C2", "property": "Pockels effect", "method": {"name": "r²SCAN perturbation theory for χ⁽²⁾, the Raman tensors, the Born charges and the vibrations at Γ, in a clamped cell at 0 K and at low optical frequency", "program": "The DFT code, with our own scripts for combining those by Veithen, Gonze and Ghosez's formula", "known_error": "The error of these figures isn't known, since our tests against measurement counted no such run."}, "notes": ["The remaining notes are on the crystal's structure and ground state.", "r²SCAN puts Cu's and Ag's filled d levels too high, so such a compound's gap is typically 1 to 2 eV too narrow, and can close."], "caution": "Some of these results are doubtful; see the notes after them.", "structure": {"cell": {"a": 9.285, "b": 7.385, "c": 7.308, "beta": 125.32}, "sites": [["Ag", "2a", 0, 0, 0], ["Ag", "4c", 0.1649, 0.2396, 0.5366], ["Ag", "4c", 0.1527, 0.4824, 0.9844], ["Sc", "2b", 0, 0.7411, 0.5], ["F", "4c", 0.0013, 0.7457, 0.2223], ["F", "4c", 0.0999, 0.1983, 0.8356], ["F", "4c", 0.1863, 0.5468, 0.6514], ["F", "4c", 0.1976, 0.9225, 0.6272]], "relaxed_in": "r²SCAN", "starting_structure": "a calculated one from the Alexandria database"}, "values": {"largest_r_pm_per_V": null, "largest_n3r_pm_per_V": null, "largest_n3r_over_the_permittivity_along_the_field_pm_per_V": null}, "ground_state": {"method": "r²SCAN", "program": "dft", "energy_above_hull_meV_per_atom": 29, "magnetic_order": "none"}, "notes_on_the_results": {"notes": ["This run failed a check, so its figures are only in these notes, as calculated, and aren't given as values. A polar vibration, at 13 cm⁻¹, is too near zero to tell whether the crystal would distort, since for such a vibration a real frequency under 20 cm⁻¹ can't be told from an imaginary one. That vibration's kinetic energy is 71% Ag and 26% F. The polar vibrations' springs are so weak, above all that of the one at 13 cm⁻¹, that an error of 0.06 eV/Å² in the force constants could change the result by more than a quarter.", "The electrons' response keeps r²SCAN's own gap, which is about 1.4 eV on its k-mesh, though a mesh can miss the band edges. The cell is clamped, as above its acoustic resonances, so the part that a piezoelectric strain adds is left out.", "r in pm/V, with its electrons' and its ions' parts in brackets, and x along a, y along b and z normal to both: r₆₁ = +4.67 (+1.65, +3.02), r₁₂ = +1.65 (+1.53, +0.12), r₂₂ = +1.55 (+1.08, +0.47), r₄₃ = +1.17 (+0.43, +0.75), r₄₁ = +0.86 (−0.23, +1.10), r₃₂ = +0.81 (+0.42, +0.39), and the other independent entries are smaller.", "The largest coefficient for any polarisation of the light and direction of the field is 5.02 pm/V, for light polarised at θ = 84° from z and φ = 45° from x, and a field at θ = 86° from z and φ = −162° from x. The clamped permittivity along that field is 14.8.", "Of that coefficient, taken as positive, the electrons give +1.92 pm/V and the ions +3.10. The ions' largest part comes from the vibration at 13 cm⁻¹ (+4.14 pm/V, with its kinetic energy 71% on Ag and 26% on F). With the force constants stiffer by an assumed error of 0.06 eV/Å², the largest r would be about 2.44 pm/V. With them as much softer, it could change far more.", "The electrons' refractive index n at low frequency is 1.758 for light polarised along b; 1.767 at θ = 1° from z and φ = 0° from x; 1.826 along a (x lies along a, and z is normal to a and b). A field E changes the refractive index n by −n³rE/2.", "The product n³r reaches 28.9 pm/V, for about the same light and field as r.", "The ratio of n³r to the clamped permittivity along the field reaches 2.29 pm/V, for light polarised at θ = 88° from z and φ = 42° from x, and a field at θ = 76° from z and φ = −126° from x. There n is 1.794, the clamped permittivity is 10.2, and r is 4.06 pm/V, of which the electrons give +2.01 pm/V and the ions +2.06. The ions' largest part comes from the vibration at 13 cm⁻¹ (+2.47 pm/V, with its kinetic energy 71% on Ag and 26% on F). With the force constants stiffer by an assumed error of 0.06 eV/Å², the r in the largest n³r over the permittivity would be about 2.49 pm/V. With them as much softer, it could change far more.", "The remaining notes are on the crystal's structure and ground state.", "Another structure of this formula, one built by analogy with a form of TlAg₅F₈, in space group I-4, lies 13 meV per atom below the crystal."]}, "run_times": {"this_property": ["r²SCAN DFPT Raman tensors and χ⁽²⁾ with their ground state (14 atoms, 4×4×4 k-mesh, 100-point k-mesh for the density and further k-points of its own for the field's response): 3.6 min on 16 vCPUs (AMD EPYC).", "r²SCAN DFPT Γ-point phonons, permittivity and Born charges with their ground state (14 atoms, 120 k-points, further k-points of its own for the field's response): 1.7 min on 16 vCPUs (AMD EPYC).", "Together these used 86 vCPU-minutes."]}}